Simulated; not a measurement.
{"step": "cyclo[CH2CH2CH2CH2CH2]* → cyclo[CH2CH2CH2CH2CH]* + H*", "face": "NbSi₂(10-12)", "about": "Part of a network of reactions for the thermal atomic layer deposition of NbSi2 on itself. The slab was cut from the crystal at rev-vdW-DF2's lattice (a = 4.810, c = 6.607 Å), and is 7.6 Å thick, with its lowest 52% of atoms held and Si outermost. In rev-vdW-DF2 it had the lowest surface energy, by only 1 to 3%, of 24 endings of 6 low-index faces that aren't polar, each in its smallest cell, at chemical potentials midway between those of the film's equilibria with its two neighbouring solids. In rev-vdW-DF2's tests of this slab with Cl, CO and an adatom, a finer k-mesh than the energies' moved an energy of adsorption by up to 0.006 eV (0.5%), a wider cell (where the site was the same) by 0.01 eV (1.0%), and more held layers by 0.03 eV (2.5%), where the percentages are of those energies' mean size.", "method": "Plane-wave PAW DFT in our DFT code. rev-vdW-DF2 made the structures and vibrations, from starts that learned potentials proposed, and r²SCAN+rVV10, optB88-vdW and RPBE are single points on those structures. optB88-vdW is close kin to rev-vdW-DF2, so their agreement shows little, and RPBE has no dispersion, so it binds large fragments too weakly. A star marks what is adsorbed. Each fragment is alone in its cell on a clean face, where a film that grows is crowded and rough. Energies are electronic, with no zero-point energy unless they say so. The slab is Nb27Si60, with its lowest 45 atoms held, in a cell of 1.53 nm² by 25 Å, with a dipole correction. Its k-mesh is 2×2 shifted for structures and 3×3 shifted for energies, which are extrapolated from a Gaussian smearing of 0.2 eV. Each energy had a search for lower electronic states. rev-vdW-DF2's also tested for a magnet, and the other methods have spin only where it found one. Wavenumbers are with the slab held still, so by the reduced mass the stretch of a bond to one of its atoms is too low, by up to about half where that atom is much the lighter. Reactants and products are each at their lowest found, and apart, from runs that aren't among those timed here. Free molecules and solids were relaxed in rev-vdW-DF2 too, in cells and meshes of their own, and each method has one cutoff for them and the slab. Atoms count as bonded within 1.22 times the sum of their covalent radii plus 0.1 Å, and hollows of different stacking aren't told apart.", "search": "The learned potential PET-MAD began 18 scans and 40 guesses with the bonds half made, and refined the lowest, which it also tried at 24 other places. Another learned potential climbed from 32 copies of the lowest tops. DFT tried 4 of the lowest paths, and a lower one may exist. Moves between sites and conformers are taken to be faster than the step. One calculator jumped between all these structures, which is the likely cause of any warning on its trajectory's energy.", "known_errors": ["Against 15 barriers of small molecules on Ru, Rh, Ir and NiAl, derived from measurements (three are those of functionals that match molecular beams, one of them RPBE), the mean absolute error was 0.41 eV (46% of the mean size) in rev-vdW-DF2, 0.50 (55%) in r²SCAN+rVV10, 0.35 (39%) in optB88-vdW and 0.16 (18%) in RPBE. On average rev-vdW-DF2 put the 7 from the gas 0.56 eV (77%) too low, the 5 splittings on the surface 0.29 eV (31%) too low and the 3 recombinations 0.28 eV (22%) too high. In rev-vdW-DF2, 29 differences between them of over 0.2 eV (0.87 on average) were 58% off, and 86% had the right sign. So rev-vdW-DF2 missed our pass mark (0.2 eV and 25%, with differences under 50% off and 85% right in sign). RPBE met it. Trends between faces are barely tested. No measured case had a halogen, a precursor or a large ligand, or was on Mo or a silicide.", "A random 162 steps were searched again on PET-MAD alone, about three times as hard and from another seed. In rev-vdW-DF2 its top was over 0.1 eV lower (about 14% of a typical barrier) in 24, and that much higher in 11. Only 10 of the lower ones were converged saddles that lead to the products, and those were at most 0.5 eV lower.", "As a test of the program alone, VASP made r²SCAN+rVV10 single points on the same structures for 1099 steps of smaller fragments without spin. Its barriers differed from our DFT code's by a mean 0.004 eV (0.6% of their mean size), and by at most 0.03."], "outcome": "The top is a saddle that was converged on DFT's forces, with a negative curvature along its mode. DFT relaxations from its two sides gave the structures before and after it. Those could stop at 0.05 eV/Å, so either may be a shelf and no true minimum.", "top_above_the_reactants_eV": {"rev-vdW-DF2": 1.26, "r²SCAN+rVV10": 1.17, "optB88-vdW": 1.34, "RPBE": 1.53, "range": "0.36 eV, 27% of their mean size (0.17 eV without RPBE)"}, "top_above_the_free_molecule_eV": {"rev-vdW-DF2": 0.83, "r²SCAN+rVV10": 0.74, "optB88-vdW": 0.81, "RPBE": 1.77, "range": "1.03 eV, 99% of their mean size (0.09 eV without RPBE)", "signs": "agree"}, "reaction_energy_eV": {"rev-vdW-DF2": -0.41, "r²SCAN+rVV10": -0.56, "optB88-vdW": -0.3, "RPBE": -0.07, "range": "0.49 eV, 146% of their mean size (0.26 eV without RPBE)", "signs": "agree"}, "rates": {"about": "By transition-state theory, at kT/h over the highest in free energy of the top and the two sides, with no tunnelling, diffusion or count of equivalent paths. Where two fragments meet, a constant is per site, and is to be multiplied by both coverages. The adsorbate's atoms vibrate harmonically on a rigid slab, with imaginary modes and those under 50 cm⁻¹ raised to that, which understates the entropy of what is loosely bound.", "°C": [200, 300, 400], "forward": {"rev-vdW-DF2_zero_point_change_to_the_top_eV": -0.15, "rev-vdW-DF2_prefactor_over_the_top_at_300_°C_per_s": "2.0e+11", "log10_rate_constant_per_s": {"rev-vdW-DF2": [-0.5, 1.6, 3.0], "r²SCAN+rVV10": [0.4, 2.3, 3.7], "optB88-vdW": [-1.3, 0.9, 2.5], "RPBE": [-3.4, -0.8, 1.0], "range": [3.8, 3.1, 2.7], "range_without_RPBE": [1.7, 1.4, 1.2]}}, "backward": {"rev-vdW-DF2_zero_point_change_to_the_top_eV": -0.05, "rev-vdW-DF2_prefactor_over_the_top_at_300_°C_per_s": "1.5e+13", "log10_rate_constant_per_s": {"rev-vdW-DF2": [-4.2, -1.1, 1.1], "r²SCAN+rVV10": [-4.9, -1.7, 0.5], "optB88-vdW": [-3.8, -0.8, 1.3], "RPBE": [-3.5, -0.5, 1.6], "range": [1.4, 1.2, 1.1], "range_without_RPBE": [1.1, 0.9, 0.8]}}, "from_the_gas": {"about": "Of an ideal gas that is trapped at every collision, and then either leaves or takes this step, on 15 sites a nm².", "collisions_per_site_and_s_at_10_Pa": [9600.0, 8800.0, 8100.0], "log10_chance_per_collision": {"rev-vdW-DF2": [-12.0, -10.6, -9.5], "r²SCAN+rVV10": [-11.1, -9.8, -8.9], "optB88-vdW": [-11.8, -10.4, -9.4], "RPBE": [-22.0, -18.8, -16.6], "range": [10.9, 9.0, 7.7], "range_without_RPBE": [0.9, 0.8, 0.6]}}}, "in_rev-vdW-DF2": {"apart": {"cyclo[CH2CH2CH2CH2CH2]*": "no bond to the slab", "cyclo[CH2CH2CH2CH2CH]*": "C to 1 Nb and 1 Si; H to 1 Nb", "H*": "H to 1 Nb and 1 Si"}, "along_the_path": {"before": {"eV_against_the_top_on_the_structures_mesh": -1.24, "parting_C4–H5_Å": 1.11, "bonded": "no bond to the slab"}, "top": {"eV_against_the_top_on_the_structures_mesh": 0.0, "parting_C4–H5_Å": 1.85, "bonded": "C to 1 Nb; H to 1 Nb and 1 Si"}, "after": {"eV_against_the_top_on_the_structures_mesh": -0.9, "parting_C4–H5_Å": 3.47, "bonded": "C to 1 Si; H to 1 Nb and 1 Si"}}, "at_the_top": {"bonds_to_the_slab_Å": {"C4–Nb(s)": [2.5], "H5–Si(s)": [1.67], "H5–Nb(s)": [1.93]}, "own_bonds_Å": {"C1–C4": 1.54, "C4–C7": 1.55, "C7–C10": 1.54, "C1–C13": 1.54, "C10–C13": 1.53}, "bader_charge_e": -0.68, "bader_charges_e": {"C1": 0.03, "C4": -0.25, "C7": 0.02, "C10": 0.04, "C13": 0.04}, "work_function_eV": {"clean": 4.98, "with_it": 4.64}, "d_band_centre_of_the_bonded_atoms_when_clean_eV": 0.64, "largest_move_of_a_slab_atom_Å": 0.71, "wavenumbers_cm-1": "260i 47 59 93 127 152 178 275 481 546 614 766 805 837 857 894 903 938 983 991 1011 1042 1119 1136 1185 1204 1239 1264 1282 1286 1296 1416 1418 1421 1436 1448 2844 2905 2913 2934 2940 2951 2972 2990 2993", "structure_Å": "C1 0.00 0.00 2.63; H2 -1.10 -0.01 2.74; H3 0.27 -0.94 2.09; C4 0.47 1.25 1.87; H5 1.51 0.28 0.68; H6 -0.29 2.04 1.89; C7 1.79 1.71 2.56; H8 1.60 2.66 3.09; H9 2.62 1.90 1.87; C10 2.13 0.58 3.55; H11 2.71 -0.21 3.04; H12 2.74 0.94 4.40; C13 0.76 0.03 3.96; H14 0.81 -0.95 4.45; H15 0.27 0.73 4.66; Nb(s) 0.50 1.28 -0.63; Si(s) 1.78 -1.04 -0.31"}}, "notes": ["In RPBE the reactant lies above the free molecule at this structure, so that method's rates here mean little.", "No barrier was sought between the gas and its adsorbed state."], "run_times": ["a search for a fragment's poses with the learned potential PET-MAD (102 atoms): 684 s on 16 vCPUs (AMD EPYC).", "a search for a step's saddles with the learned potential PET-MAD (102 atoms): 1,261 s on 16 vCPUs (Intel Xeon).", "rev-vdW-DF2 search for a saddle and its ends in our DFT code, with the learned potential PET-MAD choosing the steps, 2 runs (102 atoms): 1,508 to 5,381 s each on 16 vCPUs (Intel Xeon).", "rev-vdW-DF2 relaxation of a slab in our DFT code (87 atoms): 33 s on 16 vCPUs (AMD EPYC).", "rev-vdW-DF2 single point on a slab in our DFT code, with a search for lower electronic states, 3 runs (87 to 102 atoms): 16 to 212 s each on 16 vCPUs (AMD EPYC).", "r²SCAN+rVV10 single point on a slab in our DFT code, with a search for lower electronic states, 2 runs (87 to 102 atoms): 89 to 157 s each on 16 vCPUs (AMD EPYC).", "optB88-vdW single point on a slab in our DFT code, with a search for lower electronic states, 2 runs (87 to 102 atoms): 48 to 83 s each on 16 vCPUs (AMD EPYC, Intel Xeon).", "RPBE single point on a slab in our DFT code, with a search for lower electronic states, 2 runs (87 to 102 atoms): 24 to 43 s each on 16 vCPUs (AMD EPYC).", "searches for saddles and their ends with a learned potential, and not DFT (102 atoms): 38 s on one shared H100.", "rev-vdW-DF2 force constants of an adsorbate by finite differences in our DFT code, 3 runs (102 atoms): 360 to 690 s each on 16 vCPUs (AMD EPYC, Intel Xeon)."]}